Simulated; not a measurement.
{"formula": "Mg2NiO4", "space_group": "Imma", "property": "lattice thermal conductivity", "of": {"temperature_K": 600}, "method": {"name": "the phonons' Boltzmann equation with three-phonon, four-phonon and isotope scattering, and wave-like tunnelling between branches, on forces from r²SCAN+U", "program": "The DFT code, phono3py 4.13 and FourPhonon 1.3, with our own scripts for the force constants", "known_error": "In our test of r²SCAN near 300 K on 44 crystals that are bonded in three dimensions, it lay typically 13% above single crystals' measured values and 50% above polycrystals', and one in ten was off by a factor of 2."}, "notes": ["The crystal is taken as perfectly ordered, and any mixing of its elements on one kind of site, as in a solid solution, would usually lower the conductivity, and greatly if their masses differ widely.", "The conductivity is a mean over directions, for the perfect lattice as it is at 0 K, whether or not that survives to this temperature.", "The force constants were fitted to the forces in 100 randomly displaced supercells, with Born charges found by perturbation theory with r²SCAN+U.", "The strongest bonds set the cubic forces' share, which says little of a loosely held atom.", "The carriers' medians are weighted by the heat that each mode carries, and that of the free path needn't be the product of the other two. These medians follow whichever modes still carry the heat, so more scattering can raise them.", "Branches are counted from the lowest at each wavevector.", "The phonons' mesh has 490 wavevectors, and a listed mode's share of the heat is that of all its equivalent wavevectors together. The modes nearest Γ also stand for the longer waves that the mesh misses, so their shares, and those of the lowest frequencies, depend on the mesh.", "Tunnelling between branches is in the conductivity, and is left out of the shares of the heat and of the medians.", "The grains' walls are taken to scatter every phonon. The values by axis within one grain have the bulk crystal's tunnelling.", "An element's sites are numbered in the order in which the structure lists them.", "Wavevectors q are in the reciprocal axes of the conventional cell.", "The remaining notes are on the crystal's structure and ground state.", "In a compound of low-spin Fe, Co or Ni without moments, the gap in r²SCAN+U can be too wide as well as too narrow."], "values": {"conductivity_W_per_m_K": 14, "conductivity_by_axis_W_per_m_K": {"a": 17, "b": 12, "c": 12}, "isotopically_pure_conductivity_W_per_m_K": 14, "conductivity_in_100_nm_grains_W_per_m_K": 9.4, "conductivity_by_axis_within_one_100_nm_grain_W_per_m_K": {"a": 12, "b": 8.5, "c": 8.0}, "frequency_below_which_heat_is_carried_in_100_nm_grains_cm-1": {"50%": 130, "90%": 348}, "percent_of_heat_by_the_lowest_three_branches_in_100_nm_grains": 72, "lattice_thermal_diffusivity_mm2_per_s": 3.7, "isochoric_heat_capacity_MJ_per_m3_K": 3.75, "heat_carriers": {"median_free_path_nm": 35, "median_speed_km_per_s": 4.6, "median_lifetime_ps": 7.1, "percent_of_heat_capacity_that_carries_half_the_heat": 1.0}, "frequency_below_which_heat_is_carried_cm-1": {"50%": 105, "90%": 283}, "percent_of_heat_by_frequency_cm-1": {"0 to 50": 14, "50 to 100": 35, "100 to 150": 24, "150 to 200": 10, "200 to 250": 5, "250 to 300": 3, "300 to 350": 2, "350 to 400": 2, "over 400": 5}, "percent_of_heat_by_branch": {"1": 23, "2": 36, "3": 23, "4": 2, "5": 2, "6": 2, "7 to 42": 13}, "modes_that_carry_the_most_heat": [{"branch": 3, "at": "q = (1/7, 0, 0)", "equivalent_wavevectors": 2, "frequency_cm-1": 72, "speed_km_per_s": 8.6, "lifetime_ps": 23, "percent_of_heat": 2.9}, {"branch": 2, "at": "q = (1/7, 1/7, 1/5)", "equivalent_wavevectors": 8, "frequency_cm-1": 72, "speed_km_per_s": 5.0, "lifetime_ps": 21, "percent_of_heat": 2.7}, {"branch": 2, "at": "q = (1/7, 0, 0)", "equivalent_wavevectors": 2, "frequency_cm-1": 41, "speed_km_per_s": 5.0, "lifetime_ps": 60, "percent_of_heat": 2.6}, {"branch": 2, "at": "q = (0, 0, 1/5)", "equivalent_wavevectors": 2, "frequency_cm-1": 40, "speed_km_per_s": 4.9, "lifetime_ps": 58, "percent_of_heat": 2.3}, {"branch": 3, "at": "q = (1/7, 0, 1/5)", "equivalent_wavevectors": 4, "frequency_cm-1": 97, "speed_km_per_s": 8.2, "lifetime_ps": 11, "percent_of_heat": 2.2}, {"branch": 2, "at": "q = (1/7, 1/7, 0)", "equivalent_wavevectors": 4, "frequency_cm-1": 60, "speed_km_per_s": 5.0, "lifetime_ps": 28, "percent_of_heat": 2.1}, {"branch": 3, "at": "q = (0, 1/7, 0)", "equivalent_wavevectors": 2, "frequency_cm-1": 64, "speed_km_per_s": 7.6, "lifetime_ps": 21, "percent_of_heat": 2.1}, {"branch": 3, "at": "q = (1/7, 1/7, 1/5)", "equivalent_wavevectors": 8, "frequency_cm-1": 110, "speed_km_per_s": 7.3, "lifetime_ps": 7.2, "percent_of_heat": 2.0}], "heat_capacity_weighted_anharmonic_linewidth_percent_of_frequency": 1.6, "cubic_forces_at_classical_thermal_displacements_percent_of_harmonic": 20, "four_phonon_percent_of_heat_carrying_phonons_scattering": 6, "tunnelling_percent_of_conductivity": 5}, "structure": {"cell": {"a": 5.778, "b": 5.806, "c": 8.367}, "sites": [["Mg", "4a", 0, 0, 0], ["Mg", "4e", 0, 0.25, 0.6069], ["Ni", "4c", 0.25, 0.25, 0.25], ["O", "8h", 0, 0.0339, 0.2494], ["O", "8i", 0.2349, 0.25, 0.0271]], "relaxed_in": "r²SCAN+U (U = 2.4 eV on Ni)", "starting_structure": "a guess, made by putting other elements into another crystal's structure, and relaxing or resizing it with learned potentials"}, "ground_state": {"method": "r²SCAN+U", "program": "dft", "energy_above_hull_meV_per_atom": 95, "magnetic_order": "none"}, "notes_on_the_results": {"notes": ["The conductivity would be 7% higher without four-phonon scattering, and unchanged in the relaxation-time approximation.", "Our own correction for the longest sound waves, which phono3py's mesh samples poorly, gives 13% of the conductivity.", "Tunnelling isn't calculated again for the mean values without four-phonon scattering, with one isotope of each element and in grains, but is held at 0.72 W/(m K).", "By the fitted force constants, the lowest optical mode at Γ is 214 cm⁻¹, moving the atoms mostly along b, with 76% of its kinetic energy on Mg (58% on Mg2 and 18% on Mg1) and 24% on O (21% on O2); and the lowest mode of the waves that double the cell, at q = (0, 1/2, 1/2), is 105 cm⁻¹, with 43% of its kinetic energy on Ni, 39% on O (20% on O2 and 20% on O1) and 18% on Mg.", "A separate calculation of its harmonic spectrum, by frozen waves, found no imaginary mode at its own wavevectors."]}, "run_times": {"this_property": ["Drawing of randomly displaced supercells: 2 s on 4 vCPUs (AMD EPYC).", "r²SCAN+U single point, 92 runs: from 9 s (56 atoms, 9 k-points) to 28 s (70 atoms, 16 k-points) on 16 vCPUs (AMD EPYC), summing to 23 min.", "r²SCAN+U single point, 12 runs: from 21 s (42 atoms, 12 k-points) to 27 s (56 atoms, 2×2×2 k-mesh) on 4 vCPUs (AMD EPYC), summing to 4.7 min.", "r²SCAN+U DFPT permittivity and Born charges with their ground state (14 atoms, 180 k-points, 720-point k-mesh for the field's response in a reduced basis): 4.3 min on 16 vCPUs (AMD EPYC).", "phono3py and FourPhonon, phonon Boltzmann transport with three-phonon scattering and randomly sampled four-phonon processes, after a fit of force constants to given forces (14 atoms, 490 three-phonon q-points): 3.5 min on 16 vCPUs (AMD EPYC).", "Together these used 8.5 vCPU-hours."]}}